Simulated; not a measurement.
{"formula": "C30H30O4", "space_group": "P-1", "property": "spin–orbit splittings at the band edges", "method": {"name": "r²SCAN with spin–orbit coupling", "program": "dft", "known_error": "In our tests on 11 semiconductors with no atom heavier than tellurium, r²SCAN's split-off energies were typically 5% under the measured ones (in Carrier and Wei, arXiv:cond-mat/0403409), while its gaps are usually too narrow, and its spin splittings have had only one test against measurement (Sakano et al., arXiv:1205.3005)."}, "notes": ["The bands, and so the gap, were made self-consistent with spin–orbit coupling, with no atom moved.", "The crystal has an inversion, which with time reversal keeps every level twofold, so no band's spins are split.", "Coordinates of k are in the reciprocal axes of the conventional cell."], "caution": "The crystal's structure or ground state is in some doubt; see the notes after the results.", "values": {"r²SCAN_gap_without_the_coupling_eV": 1.21, "r²SCAN_gap_with_the_coupling_eV": 1.21, "valence_top_at": "near k = (0.5, 0.42, 0.5)", "conduction_bottom_at": "zone-boundary point k = (0, 0.5, 0.5)", "valence_spin_splitting_meV": 0, "valence_spin_splitting_coefficient_α_eV_Å": 0, "conduction_spin_splitting_meV": 0, "conduction_spin_splitting_coefficient_α_eV_Å": 0}, "structure": {"cell": {"a": 5.941, "b": 6.507, "c": 16.714, "alpha": 81.14, "beta": 86.37, "gamma": 60.05}, "sites": [["C", "2i", -0.0043, 0.2483, 0.3289], ["C", "2i", 0.1101, 0.8371, 0.3902], ["C", "2i", 0.2401, 0.2489, 0.8376], ["C", "2i", 0.2231, 0.0005, 0.3595], ["C", "2i", 0.273, 0.0544, 0.802], ["C", "2i", 0.2801, 0.1192, 0.0495], ["C", "2i", 0.3024, 0.214, 0.4623], ["C", "2i", 0.3406, 0.8949, 0.0217], ["C", "2i", 0.369, 0.0047, 0.4309], ["C", "2i", 0.3965, 0.351, 0.8134], ["C", "2i", 0.4066, 0.9125, 0.2889], ["C", "2i", 0.4468, 0.9775, 0.7395], ["C", "2i", 0.4304, 0.2092, 0.53], ["C", "2i", 0.4313, 0.7283, 0.2496], ["C", "2i", 0.4557, 0.2141, 0.0265], ["H", "2i", -0.009, 0.8338, 0.3438], ["H", "2i", 0.0141, 0.0957, 0.5584], ["H", "2i", 0.0125, 0.4981, 0.9009], ["H", "2i", 0.095, 0.7661, 0.723], ["H", "2i", 0.1513, 0.6852, 0.6246], ["H", "2i", 0.0562, 0.3811, 0.3088], ["H", "2i", 0.1536, 0.974, 0.8227], ["H", "2i", 0.1446, 0.3839, 0.4351], ["H", "2i", 0.2629, 0.6541, 0.41], ["H", "2i", 0.2084, 0.8273, 0.04], ["H", "2i", 0.3171, 0.6419, 0.2684], ["H", "2i", 0.3744, 0.4986, 0.8421], ["H", "2i", 0.3705, 0.3761, 0.5529], ["H", "2i", 0.412, 0.3776, 0.0492], ["H", "2i", 0.4644, 0.8325, 0.7101], ["O", "2i", 0.0577, 0.3312, 0.8944], ["O", "2i", 0.0831, 0.2253, 0.0905]], "relaxed_in": "r²SCAN+rVV10", "starting_structure": "a measured one from the Crystallography Open Database"}, "ground_state": {"method": "r²SCAN+rVV10", "program": "dft", "energy_above_hull_meV_per_atom": 169, "magnetic_order": "none"}, "notes_on_the_results": {"notes": ["Without the coupling, neither edge is a threefold level that lies clear of the other bands, so no split-off energy is given.", "The remaining notes are on the crystal's structure and ground state.", "Its volume ends 6% smaller than in the measured structure from which it began. The calculation leaves out thermal and zero-point expansion.", "In our tests on crystals of molecules, so narrow a gap in r²SCAN+rVV10 was typically 25 to 40% narrower than HSE06's, which may itself be too narrow."]}, "run_times": {"this_property": ["r²SCAN single point, 2 runs (64 atoms): 8 s (24 k-points) and 11 s (84 k-points) on 16 vCPUs (AMD EPYC).", "r²SCAN single point with band energies, 3 runs (64 atoms, 24 k-points): from 10 s (bands at 15 k-points) to 19 s (bands at 76 k-points) on 16 vCPUs (AMD EPYC), summing to 47 s.", "r²SCAN+SOC single point with band energies (64 atoms, 24 k-points, with a search for the band edges over many further k-points): 39 s on 16 vCPUs (AMD EPYC).", "Together these used 28 vCPU-minutes."]}}